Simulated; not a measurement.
{"formula": "BaBPO5", "space_group": "P3_121", "property": "surface energy and band edges", "of": {"face": "(1 0 -1 0)", "termination": "half a plane of O, with half a plane of O at 0.89 Å and BaP at 1.11 Å beneath it as cut"}, "method": {"name": "r²SCAN on a slab, with HSE06 for the band edges that are marked so", "program": "dft", "known_error": "In our tests on ten faces, ionisation energies were on average 0.4 eV off in HSE06 and 0.8 in r²SCAN, and up to 1.1 and 1.7 too low (MgO), and seven faces' affinities 0.3 and 0.4 eV off on average, and up to 0.9 and 1.2; the surface energy is untested."}, "notes": ["The band edges are the crystal's own, and leave out the face's states in the gap.", "The cut isn't flat, but goes round some atoms.", "The cut breaks 16.0 Ba–O (2.68 to 2.92 Å) bonds per nm², for the two new faces together.", "The slab is bare and stoichiometric. A learned potential (PET-OMat) chose its cut and starting positions, from which r²SCAN relaxed it, with its middle held. A reconstruction may have been missed.", "The remaining notes are on the crystal's structure and ground state.", "The gap in r²SCAN is typically 20 to 30% too narrow, by our tests."], "caution": "Some of these results are doubtful; see the notes after them.", "values": {"surface_energy_J_per_m2": 0.55, "ionisation_energy_eV": 7.17, "electron_affinity_eV": 0.77, "ionisation_energy_hse06_eV": 8.02, "electron_affinity_hse06_eV": 0.49, "gap_at_face_eV": 5.58, "filled_surface_states_above_valence_top_eV": 0.45, "empty_surface_states_below_conduction_bottom_eV": 0.38, "tensile_surface_stress_averaged_over_directions_N_per_m": 1.0, "outer_atoms_move_out_from_slab_middle_A": {"O": -0.14}}, "structure": {"cell": {"a": 7.136, "c": 6.996}, "sites": [["Ba", "3a", 0.3939, 0, "1/3"], ["B", "3a", 0.9068, 0, "1/3"], ["P", "3b", 0.389, 0, "5/6"], ["O", "3b", 0.9596, 0, "5/6"], ["O", "6c", 0.1391, 0.3216, 0.0368], ["O", "6c", 0.1432, 0.5702, 0.2994]], "relaxed_in": "r²SCAN", "starting_structure": "a calculated one from the Materials Project", "slab": {"atoms": 72, "thickness_A": 18.5, "surface_cell": {"a": 7.0, "b": 7.14, "gamma": 90.0}}}, "ground_state": {"method": "r²SCAN", "program": "dft", "energy_above_hull_meV_per_atom": 0, "magnetic_order": "none"}, "notes_on_the_results": {"notes": ["The lowest of the face's empty states lies only 1.15 eV under the vacuum level, and so may reach well outside the face.", "The gap is wider than any in our tests, so the band edges may be off by more than in those."]}, "run_times": {"this_property": ["The learned potential PET-OMat, first guess at the structure, which DFT may not use (24 atoms): 14 s on 4 vCPUs (AMD EPYC).", "The learned potential PET-OMat, screening and relaxations of candidate slabs, 3 runs (at most 128 atoms): from 1.8 min (1 face) to 8.6 min (12 faces) on 16 vCPUs (Intel Xeon), summing to 13 min.", "r²SCAN relaxation in a fixed cell, 6 runs (cell with vacuum): from 34 s (48 atoms, 9 k-points, 8 steps) to 2.6 min (192 atoms, 3 k-points, 7 steps) on 16 vCPUs (AMD EPYC), summing to 7.0 min.", "r²SCAN single point, 13 runs: from 15 s (72 atoms, 2 k-points, cell with vacuum) to 3.8 min (120 atoms, 40 k-points, cell with vacuum) on 16 vCPUs (AMD EPYC), summing to 17 min.", "r²SCAN single point, 4 runs: from 16 s (24 atoms, 36 k-points) to 43 s (24 atoms, 66 k-points) on 4 vCPUs (AMD EPYC), summing to 2.0 min.", "r²SCAN single point with band energies, 3 runs (cell with vacuum): from 45 s (72 atoms, 9 k-points, bands at 16 k-points) to 7.2 min (192 atoms, 6 k-points, bands at 11 k-points) on 16 vCPUs (AMD EPYC), summing to 9.7 min.", "r²SCAN single point with band energies, 2 runs (24 atoms, bands at 1 k-point): 11 s (18 k-points) and 13 s (3×3×3 k-mesh) on 4 vCPUs (AMD EPYC).", "HSE06 single point (24 atoms, 18 k-points): 13 s on 16 vCPUs (AMD EPYC).", "HSE06 single point, 3 runs (cell with vacuum): from 45 s (72 atoms, 2 k-points) to 2.3 min (120 atoms, 2 k-points) on 16 vCPUs (AMD EPYC), summing to 3.9 min.", "Together these used 14 vCPU-hours.", "These runs were for 4 cuts of its faces together."]}}